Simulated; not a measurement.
{"formula": "Sr2Pd", "space_group": "C2/m", "property": "plasma frequency and Fermi velocity", "method": {"name": "r²SCAN+rVV10", "program": "The DFT code and BoltzTraP2 26.3.1", "known_error": "In our tests on 28 metals, its plasma frequencies missed the measured ones by 13% in the median and were mostly too high, most of all in the magnets Fe and FeSn, at 1.7 and 2.6 times the measured."}, "notes": ["BoltzTraP2 interpolated the bands from 1968 irreducible k-points. The sums over the Fermi surface are at 300 K, without spin–orbit coupling. The plasma frequency is Drude's, unscreened. All electrons are taken to have one mean free path λ, which isn't calculated. Correlations that make electrons heavier are left out."], "caution": "The crystal's structure or ground state is in some doubt; see the notes after the results.", "values": {"plasma_frequency_eV": 2.56, "rms_fermi_velocity_1e5_m_per_s": 4.22, "resistivity_times_mean_free_path_1e-16_ohm_m2": 34.6, "lowest_plasma_frequency_eV": 2.29, "highest_plasma_frequency_eV": 2.87, "resistivity_times_mean_free_path_along_best_axis_1e-16_ohm_m2": 28.8, "resistivity_times_mean_free_path_along_worst_axis_1e-16_ohm_m2": 41.1}, "structure": {"cell": {"a": 14.139, "b": 4.155, "c": 9.288, "beta": 128.42}, "sites": [["Sr", "4i", 0.074, 0, 0.3853], ["Sr", "4i", 0.3179, 0, 0.9099], ["Pd", "4i", 0.389, 0, 0.3179]], "relaxed_in": "r²SCAN+rVV10", "starting_structure": "a calculated one from the Alexandria database"}, "ground_state": {"method": "r²SCAN+rVV10", "program": "dft", "energy_above_hull_meV_per_atom": 14, "magnetic_order": "none"}, "notes_on_the_results": {"notes": ["The plasma frequency is 2.87 eV at 4° from the normal to the bc plane, 2.48 along b and 2.29 at 4° from c, with a root mean square of 2.56. On their own k-mesh, these sums have 0.50 states per eV and atom at the Fermi level.", "The resistivity times λ is 28.8 × 10⁻¹⁶ Ω m² at 7° from the normal to the bc plane, 36.1 along b and 41.1 at 7° from c, with a harmonic mean of 34.6.", "The remaining notes are on the crystal's structure and ground state.", "Only estimates put some other structures of this formula higher, so one may still be lower. They rest partly on a stored DFT result in the DFT code's r²SCAN, shifted by a fit to the scale of the DFT code's r²SCAN+rVV10, and partly on structures that a learned potential relaxed, and DFT didn't."]}, "run_times": {"this_property": ["r²SCAN+rVV10 single point with band energies, 7 runs (6 atoms, 225 k-points): from 9 s (bands at 104 k-points) to 19 s (bands at 1,968 k-points) on 16 vCPUs (AMD EPYC), summing to 91 s.", "BoltzTraP2, band interpolation and Boltzmann transport, 4 runs (6 atoms, 4 bands): from 4 s (104 irreducible k-points) to 21 s (1,968 irreducible k-points) on 4 vCPUs (AMD EPYC), summing to 34 s.", "Together these used 27 vCPU-minutes."]}}